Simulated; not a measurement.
{"formula": "RbBe2P3O10", "space_group": "C2/c", "property": "Seebeck coefficient against doping and temperature", "of": {"carriers": "electrons"}, "method": {"name": "Boltzmann equation at a constant relaxation time, on r²SCAN's bands with spin–orbit coupling", "program": "The DFT code and BoltzTraP2 26.3.1", "known_error": "In our only tests with gaps over 1 eV in r²SCAN, on three oxides and TiCoSb, whose gaps reach 2.2 eV, it fell short of all 14 measured coefficients, typically by a third."}, "notes": ["BoltzTraP2 interpolated the bands from 121 k-points that symmetry leaves distinct, and misses further points near the edges by about 1 meV.", "Each mass is that of one parabolic band with as many electrons and the same conductivity or Seebeck coefficient.", "The values without an axis are for grains of all orientations side by side. In so low a symmetry the axes are the conductivity's principal ones, which are found anew at each doping and temperature.", "While one sign of carrier conducts, the coefficient depends on how the relaxation time changes with energy, and not on its length. The second set of values has scattering in proportion to the density of states, which in doped crystals missed measurements by more, nearly always falling short, and sometimes had the wrong sign.", "The highest power factor is sought among the dopings of 10¹⁷ to 10²¹ per cm³ that give the coefficient the carriers' own sign, and leave the Fermi level within 0.5 eV of the gap.", "Doping only moves the Fermi level in the static crystal's bands, which is crude at 10²¹ per cm³. Phonon drag and polarons are left out, and whether the crystal can be so doped or so heated isn't calculated.", "The remaining notes are on the crystal's structure and ground state.", "The gap in r²SCAN is typically 20 to 30% too narrow, by our tests."], "caution": "Some of these results are doubtful; see the notes after them.", "values": {"net_doping_per_cm3": [1e+18, 1e+19, 1e+20, 1e+21], "seebeck_coefficient_microvolt_per_K": {"300 K": [-415, -223, -74, null], "600 K": [-505, -309, -132, null], "900 K": [-558, -361, -176, null]}, "seebeck_coefficient_with_scattering_by_density_of_states_microvolt_per_K": {"300 K": [-366, -180, -50, null], "600 K": [-457, -263, -96, null], "900 K": [-509, -313, -133, null]}, "seebeck_coefficient_by_axis_microvolt_per_K": {"best conducting": {"300 K": [-415, -223, -74, null], "600 K": [-505, -309, -132, null], "900 K": [-558, -361, -175, null]}, "second": {"300 K": [-415, -223, -74, null], "600 K": [-505, -309, -132, null], "900 K": [-558, -361, -175, null]}, "third": {"300 K": [-415, -224, -74, null], "600 K": [-505, -309, -132, null], "900 K": [-559, -362, -176, null]}}, "conductivity_over_relaxation_time_1e18_per_ohm_m_s": {"300 K": [0.051, 0.51, 5.0, null], "600 K": [0.05, 0.5, 4.9, null], "900 K": [0.049, 0.49, 4.8, null]}, "conductivity_over_relaxation_time_by_axis_1e18_per_ohm_m_s": {"best conducting": {"300 K": [0.053, 0.53, 5.2, null], "600 K": [0.052, 0.52, 5.1, null], "900 K": [0.051, 0.51, 5.0, null]}, "second": {"300 K": [0.051, 0.51, 4.9, null], "600 K": [0.05, 0.5, 4.9, null], "900 K": [0.049, 0.49, 4.8, null]}, "third": {"300 K": [0.049, 0.49, 4.8, null], "600 K": [0.049, 0.49, 4.8, null], "900 K": [0.048, 0.48, 4.7, null]}}, "fermi_level_above_the_conduction_band_bottom_eV": {"300 K": [-0.06, 0.01, 0.14, null], "600 K": [-0.17, -0.05, 0.12, null], "900 K": [-0.31, -0.13, 0.1, null]}, "conductivity_mass_in_electron_masses": {"300 K": [0.55, 0.55, 0.57, null], "600 K": [0.56, 0.56, 0.57, null], "900 K": [0.57, 0.57, 0.59, null]}, "seebeck_mass_in_electron_masses": {"300 K": [0.54, 0.54, 0.55, null], "600 K": [0.55, 0.55, 0.55, null], "900 K": [0.55, 0.55, 0.56, null]}, "highest_power_factor_over_relaxation_time_1e10_W_per_m_K2_s": {"300 K": 3.1, "600 K": 8.5, "900 K": 16}, "doping_at_that_power_factor_per_cm3": {"300 K": 4e+19, "600 K": 1e+20, "900 K": 2e+20}, "seebeck_coefficient_at_that_power_factor_microvolt_per_K": {"300 K": -129, "600 K": -134, "900 K": -131}, "gap_of_these_bands_eV": 6.43}, "structure": {"cell": {"a": 12.213, "b": 8.715, "c": 8.956, "beta": 117.4}, "sites": [["Rb", "4e", 0, 0.2001, 0.25], ["Be", "8f", 0.2438, 0.0438, 0.0623], ["P", "4e", 0, 0.6188, 0.25], ["P", "8f", 0.1828, 0.1849, 0.7467], ["O", "8f", 0.0486, 0.2709, 0.6523], ["O", "8f", 0.106, 0.4727, 0.8763], ["O", "8f", 0.1707, 0.0675, 0.8625], ["O", "8f", 0.1955, 0.115, 0.6018], ["O", "8f", 0.2246, 0.1893, 0.1629]], "relaxed_in": "r²SCAN", "starting_structure": "a measured one from the Crystallography Open Database"}, "ground_state": {"method": "r²SCAN", "program": "dft", "energy_above_hull_meV_per_atom": 0, "magnetic_order": "none"}, "notes_on_the_results": {"notes": ["The bands have a gap of 6.43 eV, against a gap of 6.43 eV without spin–orbit coupling.", "Within 0.3 eV of their bottom, the conduction bands have minima at Γ (one valley).", "A null Seebeck coefficient at one doping is where the Fermi level would lie over 0.5 eV beyond the gap, which wasn't calculated."]}, "run_times": {"this_property": ["r²SCAN+SOC single point with band energies, 3 runs (32 atoms, 3×3×3 k-mesh): from 28 s (bands at 33 k-points) to 61 s (bands at 86 k-points) on 16 vCPUs (AMD EPYC), summing to 2.1 min.", "BoltzTraP2, band interpolation and Boltzmann transport (32 atoms, 14 bands, 121 irreducible k-points): 4 s on 4 vCPUs (AMD EPYC).", "BoltzTraP2, band interpolation and search for valleys (32 atoms, 14 bands, 121 irreducible k-points): 2 s on 4 vCPUs (AMD EPYC).", "Together these used 35 vCPU-minutes."]}}